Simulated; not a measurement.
{"formula": "Tl2PbZrSe4", "space_group": "C2/c", "property": "Bader charges", "method": {"name": "r²SCAN+rVV10, with Bader's analysis of the density", "program": "our DFT code", "known_error": "In our tests on over 100 crystals, our DFT code's and VASP's mean charges of an element differed by 0.01 e in the median, and by about 0.3 e at most, in perchlorates, where our DFT code's match a calculation with all the electrons."}, "notes": ["Sites are numbered by element in the order of the structure's list, and are given only where an element's atoms differ by 0.05 e or more.", "A Bader charge is not an oxidation state: in a salt it's usually smaller, and in an alloy it also counts how the atoms share the space.", "Our own script averages the atoms' charges, and gives any maximum of the density on a bond between two like atoms of a non-metal or metalloid to those atoms.", "The values leave out spin–orbit coupling.", "The remaining notes are on the crystal's structure and ground state.", "Without spin–orbit coupling, the gap in r²SCAN+rVV10 of a compound of Pb, Bi or Po can be far wider than the real one, as it is in PbTe and Bi₂Te₃.", "With spin–orbit coupling a gap in r²SCAN+rVV10 is usually too narrow, so it needn't be nearer the real one than the gap without."], "structure": {"cell": {"a": 15.899, "b": 8.495, "c": 7.043, "beta": 109.03}, "sites": [["Tl", "8f", 0.2482, 0.1259, 0.2304], ["Pb", "4e", 0, 0.8774, 0.25], ["Zr", "4e", 0, 0.3761, 0.25], ["Se", "8f", 0.1002, 0.3954, 0.0032], ["Se", "8f", 0.1091, 0.1554, 0.4685]], "relaxed_in": "r²SCAN+rVV10", "starting_structure": "a measured one from the Crystallography Open Database"}, "values": {"mean_charges_e": {"Tl": 0.57, "Pb": 0.96, "Zr": 2.03, "Se": -1.03}, "charges_of_unlike_sites_e": {"Se1": -1.07, "Se2": -1.0}, "mean_basin_volumes_Å3": {"Tl": 30.0, "Pb": 25.1, "Zr": 13.9, "Se": 31.5}}, "ground_state": {"method": "r²SCAN+rVV10", "program": "our DFT code", "energy_above_hull_meV_per_atom": 0, "magnetic_order": "none"}, "run_times": {"this_property": ["Our DFT code, r²SCAN+rVV10 single point with Bader charges (16 atoms, 100 k-points): 22 s on 16 vCPUs (Intel Xeon)."]}}